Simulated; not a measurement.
{"fragment": "CH3", "formula": "CH3", "face": "C54-TiSi₂(131)", "about": "Part of a network of reactions for the thermal atomic layer deposition of TiSi2 on itself. The slab was cut from the crystal at rev-vdW-DF2's lattice (a = 4.805, b = 8.267, c = 8.541 Å), and is 7.5 Å thick, with its lowest 50% of atoms held and Si and Ti outermost. In rev-vdW-DF2 its surface energy is 10% above that of the lowest face that was tried, (111), at chemical potentials midway between those of the film's equilibria with its two neighbouring solids. In rev-vdW-DF2's tests of this slab with Cl, CO and an adatom, a finer k-mesh than the energies' moved an energy of adsorption by up to 0.01 eV (0.8%), a wider cell (where the site was the same) by 0.008 eV (0.5%), and more held layers by 0.01 eV (0.7%), where the percentages are of those energies' mean size. By rev-vdW-DF2's static energies this ending would take up more Si even at the film's Si-poor limit, so a lone fragment here binds to a face that would probably be partly covered. The film is taken to be this form of the crystal, though it may grow in another, or be amorphous.", "method": "Plane-wave PAW DFT. rev-vdW-DF2 made the structures and vibrations, from starts that learned potentials proposed, and r²SCAN+rVV10, optB88-vdW and RPBE are single points on those structures. optB88-vdW is close kin to rev-vdW-DF2, so their agreement shows little, and RPBE has no dispersion, so it binds large fragments too weakly. A star marks what is adsorbed. Each fragment is alone in its cell on a clean face, where a film that grows is crowded and rough. Energies are electronic, with no zero-point energy unless they say so. The slab is Ti24Si48, with its lowest 36 atoms held, in a cell of 1.11 nm² by 22.5 Å, with a dipole correction. Its k-mesh is 2×2 shifted for structures and 3×3 shifted for energies, which are extrapolated from a Gaussian smearing of 0.2 eV. Each energy had a search for lower electronic states. rev-vdW-DF2's also tested for a magnet, and the other methods have spin only where it found one. Free molecules and solids were relaxed in rev-vdW-DF2 too, in cells and meshes of their own, and each method has one cutoff for them and the slab. Atoms count as bonded within 1.22 times the sum of their covalent radii plus 0.1 Å, and hollows of different stacking aren't told apart. Wavenumbers are with the slab held still, so by the reduced mass the stretch of a bond to one of its atoms is too low, by up to about half where that atom is much the lighter.", "search": "The learned potential PET-MAD relaxed 32 starts, which were made by docking it at random sites. It then tried 16 changes to the lowest. Another learned potential relaxed 96 more starts. DFT relaxed 5 of the proposed structures.", "known_errors": ["Against 9 binding energies of H, O and small molecules on Ru, Rh and Ir, derived from measurements, the mean absolute error was 0.33 eV (29% of the mean size) in rev-vdW-DF2, 0.49 (43%) in r²SCAN+rVV10, 0.33 (29%) in optB88-vdW and 0.29 (25%) in RPBE. In rev-vdW-DF2, all of them were too strong. RPBE's error is mostly that of NH₃ and two alkanes, which it binds too weakly or not at all. In rev-vdW-DF2, 7 differences between them of over 0.2 eV (0.61 on average) were 25% off, and 100% had the right sign. So rev-vdW-DF2 missed our pass mark (0.2 eV and 25%, with differences under 50% off and 85% right in sign). Trends between faces are barely tested. No measured case had a halogen, a precursor or a large ligand, or was on Mo or a compound.", "A random 75 early fragments were searched again, about three times as hard and from another seed. In rev-vdW-DF2 that found a state over 0.1 eV lower (3% of a mean formation energy) in 6 of them, by at most 0.8 eV. The larger ones among them had had about 50 to 65 starts on PET-MAD, where later ones have 112."], "adsorption_energy_eV": {"reaction": "CH3(g) → CH3*", "unpaired_electrons_in_the_gas": 1, "rev-vdW-DF2": -2.33, "r²SCAN+rVV10": -2.25, "optB88-vdW": -2.3, "RPBE": -1.8, "range": "0.53 eV, 24% of their mean size (0.08 eV without RPBE)", "signs": "agree"}, "formation_energy_eV": {"reaction": "CH4(g) → CH3* + 0.5 H2(g)", "rev-vdW-DF2": 0.13, "r²SCAN+rVV10": 0.1, "optB88-vdW": 0.11, "RPBE": 0.57, "range": "0.47 eV, 207% of their mean size (0.03 eV without RPBE)", "signs": "agree"}, "desorption": {"about": "Whole, by detailed balance with an ideal gas, assuming that every collision sticks with no barrier, on 15 sites a nm². It may react sooner. The adsorbate's atoms vibrate harmonically on a rigid slab, with imaginary modes and those under 50 cm⁻¹ raised to that, which understates the entropy of what is loosely bound.", "°C": [200, 300, 400], "rev-vdW-DF2_zero_point_change_on_adsorbing_eV": 0.15, "free_energy_of_adsorption_at_10_Pa_eV": {"rev-vdW-DF2": [-1.07, -0.82, -0.58], "r²SCAN+rVV10": [-0.98, -0.74, -0.5], "optB88-vdW": [-1.03, -0.79, -0.55], "RPBE": [-0.54, -0.29, -0.05]}, "log10_rate_constant_per_s": {"rev-vdW-DF2": [-7.0, -2.9, -0.1], "r²SCAN+rVV10": [-6.2, -2.2, 0.5], "optB88-vdW": [-6.7, -2.7, 0.2], "RPBE": [-1.4, 1.7, 3.9], "range": [5.6, 4.6, 4.0], "range_without_RPBE": [0.8, 0.7, 0.6]}}, "in_rev-vdW-DF2": {"bonded": "C to 1 Si", "bonds_to_the_slab_Å": {"C1–Si(s)": [1.93]}, "own_bonds_Å": {"C1–H2": 1.13, "C1–H3": 1.1, "C1–H4": 1.1}, "bader_charge_e": -0.68, "bader_charges_e": {"C1": -0.68, "H2": -0.08, "H3": 0.04, "H4": 0.04}, "work_function_eV": {"clean": 4.38, "with_it": 4.18}, "largest_move_of_a_slab_atom_Å": 0.13, "wavenumbers_cm-1": "146 169 244 495 718 747 1244 1325 1420 2646 2958 3024", "poses_and_their_eV_above_it_on_the_structures_mesh": [["C to 1 Si", 0.0], ["C to 1 Si and 1 Ti; H to 1 Ti", 0.13], ["C to 1 Si and 1 Ti", 0.14], ["C to 2 Ti", 0.2]], "structure_Å": "C1 0.00 0.00 1.77; H2 0.86 -0.73 1.80; H3 -0.81 -0.58 2.23; H4 0.26 0.85 2.41; Si(s) -0.54 0.64 0.02"}, "run_times": ["a search for a fragment's poses with the learned potential PET-MAD (76 atoms): 171 s on 16 vCPUs (AMD EPYC).", "relaxations with a learned potential, and not DFT (76 atoms): 14 s on one shared H100.", "rev-vdW-DF2 relaxation of a slab, 6 runs (72 to 76 atoms): 31 to 185 s each on 16 vCPUs (AMD EPYC, Intel Xeon).", "rev-vdW-DF2 single point on a slab, with a search for lower electronic states, 3 runs (72 to 76 atoms): 17 to 248 s each on 16 vCPUs (AMD EPYC, Intel Xeon).", "r²SCAN+rVV10 single point on a slab, with a search for lower electronic states, 2 runs (72 to 76 atoms): 97 to 174 s each on 16 vCPUs (AMD EPYC, Intel Xeon).", "optB88-vdW single point on a slab, with a search for lower electronic states, 2 runs (72 to 76 atoms): 41 to 62 s each on 16 vCPUs (AMD EPYC, Intel Xeon).", "RPBE single point on a slab, with a search for lower electronic states, 2 runs (72 to 76 atoms): 38 to 51 s each on 16 vCPUs (Intel Xeon).", "rev-vdW-DF2 force constants of an adsorbate by finite differences in the DFT code (76 atoms): 508 s on 16 vCPUs (Intel Xeon)."]}